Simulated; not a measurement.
{"formula": "Ag2CoScF7", "space_group": "Imma", "property": "infrared spectrum", "method": {"name": "r²SCAN+U (U = 2.3 eV on Co), from the harmonic vibrations at Γ and the Born charges, with those charges from Berry phases, and with the electronic permittivity in HSE06", "program": "dft", "known_error": "In our tests of r²SCAN on 200 measured infrared and Raman lines of 41 crystals, half of the frequencies were within 1.6% and nine in ten within 7%, soft ones worst, but no intensity was compared with a measurement; none of those tests was on a magnet."}, "notes": ["In our tests HSE06's electronic permittivity was 5% below the measured one in MnO, and 7 to 25% below PBEsol+U's in four oxides.", "By symmetry, the optical modes are 6Ag + 4B1g + 5B2g + 6B3g, seen in Raman spectra alone; 13B1u + 11B2u + 10B3u, seen in infrared spectra alone; and 8Au, seen in neither.", "Only a few kinds of bond are examined in naming a mode's motion, so it may also stretch others.", "The lines are at their harmonic, transverse frequencies, and a negative one is imaginary. Stability away from Γ wasn't calculated. Intensities are areas, averaged over directions and for a mole of the formula as it's written. A relative one has the largest as 100, and is null where symmetry forbids the line. Brackets give the direction of the field that is absorbed. Only the main shares of the kinetic energy are given.", "The remaining notes are on the crystal's structure and ground state.", "In our tests on five chlorides and bromides, the gap in r²SCAN with a U was up to 1.5 eV too narrow. We have tested no fluoride, whose gap may be several eV too narrow.", "r²SCAN+U can choose the wrong magnetic order, or give one to a crystal that really has none."], "caution": "Some of these results are doubtful; see the notes after them.", "structure": {"cell": {"a": 7.486, "b": 10.544, "c": 7.804}, "sites": [["Ag", "4a", 0, 0, 0], ["Ag", "4c", 0.25, 0.25, 0.25], ["Co", "4d", 0.25, 0.25, 0.75], ["Sc", "4b", 0, 0, 0.5], ["F", "4e", 0, 0.25, 0.8369], ["F", "8h", 0, 0.0941, 0.271], ["F", "16j", 0.1982, 0.1186, 0.5646]], "relaxed_in": "r²SCAN+U (U = 2.3 eV on Co)", "starting_structure": "a calculated one from the Materials Cloud three-dimensional crystals database, as copied in the data set Massive Atomic Diversity"}, "values": {"infrared_active_lines": 34, "strongest_line_cm-1": 475, "its_intensity_km_per_mol": 570, "total_intensity_km_per_mol": 3140, "highest_polar_longitudinal_frequency_cm-1": 594, "lines": [{"frequency_cm-1": -25, "symmetry": "B1g", "relative_intensity": null, "raman_active": true, "kinetic_energy": "F 100%"}, {"frequency_cm-1": -15, "symmetry": "B2u (∥ b)", "relative_intensity": 4, "raman_active": false, "kinetic_energy": "Ag 78%, F 18%"}, {"frequency_cm-1": -14, "symmetry": "B1u (∥ c)", "relative_intensity": 2, "raman_active": false, "kinetic_energy": "Ag 88%"}, {"frequency_cm-1": -9, "symmetry": "B3u (∥ a)", "relative_intensity": 0, "raman_active": false, "kinetic_energy": "Ag 97%"}, {"frequency_cm-1": 38, "symmetry": "B1u (∥ c)", "relative_intensity": 4, "raman_active": false, "kinetic_energy": "Ag 86%"}, {"frequency_cm-1": 52, "symmetry": "Au", "relative_intensity": null, "raman_active": false, "kinetic_energy": "Ag 79%"}, {"frequency_cm-1": 56, "symmetry": "B2u (∥ b)", "relative_intensity": 0, "raman_active": false, "kinetic_energy": "Ag 54%, F 24%, Sc 17%"}, {"frequency_cm-1": 57, "symmetry": "B3u (∥ a)", "relative_intensity": 0, "raman_active": false, "kinetic_energy": "Ag 79%, F 16%"}, {"frequency_cm-1": 59, "symmetry": "Au", "relative_intensity": null, "raman_active": false, "kinetic_energy": "Ag 95%"}, {"frequency_cm-1": 61, "symmetry": "B1u (∥ c)", "relative_intensity": 0, "raman_active": false, "kinetic_energy": "Ag 77%, F 17%"}, {"frequency_cm-1": 65, "symmetry": "B2u (∥ b)", "relative_intensity": 3, "raman_active": false, "kinetic_energy": "Ag 53%, F 30%"}, {"frequency_cm-1": 85, "symmetry": "B3g", "relative_intensity": null, "raman_active": true, "kinetic_energy": "F 100%"}, {"frequency_cm-1": 92, "symmetry": "B3u (∥ a)", "relative_intensity": 6, "raman_active": false, "kinetic_energy": "Ag 44%, F 28%, Co 27%"}, {"frequency_cm-1": 94, "symmetry": "B1u (∥ c)", "relative_intensity": 5, "raman_active": false, "kinetic_energy": "Ag 52%, F 26%, Co 17%"}, {"frequency_cm-1": 98, "symmetry": "B2u (∥ b)", "relative_intensity": 0, "raman_active": false, "kinetic_energy": "F 73%, Ag 23%"}, {"frequency_cm-1": 101, "symmetry": "B3u (∥ a)", "relative_intensity": 0, "raman_active": false, "kinetic_energy": "F 51%, Co 26%, Ag 20%"}, {"frequency_cm-1": 107, "symmetry": "B3g", "relative_intensity": null, "raman_active": true, "kinetic_energy": "F 100%"}, {"frequency_cm-1": 125, "symmetry": "B2g", "relative_intensity": null, "raman_active": true, "kinetic_energy": "F 100%"}, {"frequency_cm-1": 125, "symmetry": "Au", "relative_intensity": null, "raman_active": false, "kinetic_energy": "Co 37%, F 29%, Sc 21%"}, {"frequency_cm-1": 137, "symmetry": "Ag", "relative_intensity": null, "raman_active": true, "kinetic_energy": "F 100%"}, {"frequency_cm-1": 141, "symmetry": "B2u (∥ b)", "relative_intensity": 30, "raman_active": false, "kinetic_energy": "F 57%, Ag 16%"}, {"frequency_cm-1": 141, "symmetry": "B1u (∥ c)", "relative_intensity": 8, "raman_active": false, "kinetic_energy": "F 57%, Sc 21%, Ag 17%"}, {"frequency_cm-1": 142, "symmetry": "B1g", "relative_intensity": null, "raman_active": true, "kinetic_energy": "F 100%"}, {"frequency_cm-1": 142, "symmetry": "Au", "relative_intensity": null, "raman_active": false, "kinetic_energy": "F 97%"}, {"frequency_cm-1": 148, "symmetry": "Au", "relative_intensity": null, "raman_active": false, "kinetic_energy": "F 66%, Co 22%"}, {"frequency_cm-1": 153, "symmetry": "B1u (∥ c)", "relative_intensity": 2, "raman_active": false, "kinetic_energy": "F 47%, Co 25%, Sc 19%"}, {"frequency_cm-1": 157, "symmetry": "B3u (∥ a)", "relative_intensity": 21, "raman_active": false, "kinetic_energy": "F 52%, Co 31%"}, {"frequency_cm-1": 169, "symmetry": "B2u (∥ b)", "relative_intensity": 5, "raman_active": false, "kinetic_energy": "F 74%, Sc 16%"}, {"frequency_cm-1": 178, "symmetry": "Ag", "relative_intensity": null, "raman_active": true, "kinetic_energy": "F 100%"}, {"frequency_cm-1": 181, "symmetry": "B2g", "relative_intensity": null, "raman_active": true, "kinetic_energy": "F 100%"}, {"frequency_cm-1": 190, "symmetry": "Au", "relative_intensity": null, "raman_active": false, "kinetic_energy": "F 84%"}, {"frequency_cm-1": 191, "symmetry": "B3g", "relative_intensity": null, "raman_active": true, "kinetic_energy": "F 100%"}, {"frequency_cm-1": 194, "symmetry": "B3u (∥ a)", "relative_intensity": 12, "raman_active": false, "kinetic_energy": "F 59%, Co 23%"}, {"frequency_cm-1": 194, "symmetry": "B1u (∥ c)", "relative_intensity": 9, "raman_active": false, "kinetic_energy": "F 76%"}, {"frequency_cm-1": 195, "symmetry": "B1g", "relative_intensity": null, "raman_active": true, "kinetic_energy": "F 100%"}, {"frequency_cm-1": 203, "symmetry": "B3u (∥ a)", "relative_intensity": 11, "raman_active": false, "kinetic_energy": "F 81%, Co 17%"}, {"frequency_cm-1": 217, "symmetry": "B2u (∥ b)", "relative_intensity": 2, "raman_active": false, "kinetic_energy": "F 91%"}, {"frequency_cm-1": 231, "symmetry": "B1u (∥ c)", "relative_intensity": 0, "raman_active": false, "kinetic_energy": "F 79%"}, {"frequency_cm-1": 253, "symmetry": "B2u (∥ b)", "relative_intensity": 33, "raman_active": false, "kinetic_energy": "F 47%, Sc 25%"}, {"frequency_cm-1": 263, "symmetry": "B1u (∥ c)", "relative_intensity": 3, "raman_active": false, "kinetic_energy": "F 67%"}, {"frequency_cm-1": 266, "symmetry": "B2g", "relative_intensity": null, "raman_active": true, "kinetic_energy": "F 100%"}, {"frequency_cm-1": 272, "symmetry": "Ag", "relative_intensity": null, "raman_active": true, "kinetic_energy": "F 100%"}, {"frequency_cm-1": 277, "symmetry": "B3g", "relative_intensity": null, "raman_active": true, "kinetic_energy": "F 100%"}, {"frequency_cm-1": 283, "symmetry": "Ag", "relative_intensity": null, "raman_active": true, "kinetic_energy": "F 100%"}, {"frequency_cm-1": 317, "symmetry": "B2u (∥ b)", "relative_intensity": 0, "raman_active": false, "kinetic_energy": "Co 37%, F 32%, Sc 30%", "motion": "stretches Co–F"}, {"frequency_cm-1": 330, "symmetry": "B1u (∥ c)", "relative_intensity": 2, "raman_active": false, "kinetic_energy": "Co 61%, F 25%", "motion": "stretches Co–F"}, {"frequency_cm-1": 353, "symmetry": "B1u (∥ c)", "relative_intensity": 36, "raman_active": false, "kinetic_energy": "Co 54%, F 32%", "motion": "stretches Co–F"}, {"frequency_cm-1": 354, "symmetry": "Au", "relative_intensity": null, "raman_active": false, "kinetic_energy": "F 41%, Sc 31%, Co 27%", "motion": "stretches Co–F"}, {"frequency_cm-1": 366, "symmetry": "B3u (∥ a)", "relative_intensity": 18, "raman_active": false, "kinetic_energy": "Co 37%, F 32%, Sc 30%", "motion": "stretches Co–F"}, {"frequency_cm-1": 377, "symmetry": "B3g", "relative_intensity": null, "raman_active": true, "kinetic_energy": "F 100%", "motion": "stretches Sc–F"}, {"frequency_cm-1": 390, "symmetry": "B2g", "relative_intensity": null, "raman_active": true, "kinetic_energy": "F 100%", "motion": "stretches Co–F"}, {"frequency_cm-1": 394, "symmetry": "Ag", "relative_intensity": null, "raman_active": true, "kinetic_energy": "F 100%", "motion": "stretches Sc–F"}, {"frequency_cm-1": 408, "symmetry": "B2u (∥ b)", "relative_intensity": 6, "raman_active": false, "kinetic_energy": "F 57%, Sc 42%", "motion": "stretches Sc–F"}, {"frequency_cm-1": 411, "symmetry": "B1u (∥ c)", "relative_intensity": 86, "raman_active": false, "kinetic_energy": "F 61%, Sc 39%", "motion": "stretches Sc–F"}, {"frequency_cm-1": 416, "symmetry": "B1g", "relative_intensity": null, "raman_active": true, "kinetic_energy": "F 100%", "motion": "stretches Sc–F and Co–F"}, {"frequency_cm-1": 465, "symmetry": "B3u (∥ a)", "relative_intensity": 90, "raman_active": false, "kinetic_energy": "F 77%, Co 16%", "motion": "stretches Co–F"}, {"frequency_cm-1": 475, "symmetry": "B2u (∥ b)", "relative_intensity": 100, "raman_active": false, "kinetic_energy": "F 67%, Sc 32%", "motion": "stretches Sc–F"}, {"frequency_cm-1": 488, "symmetry": "B1u (∥ c)", "relative_intensity": 13, "raman_active": false, "kinetic_energy": "F 68%, Sc 31%", "motion": "stretches Sc–F"}, {"frequency_cm-1": 492, "symmetry": "Au", "relative_intensity": null, "raman_active": false, "kinetic_energy": "F 65%, Sc 34%", "motion": "stretches Sc–F"}, {"frequency_cm-1": 512, "symmetry": "B3u (∥ a)", "relative_intensity": 39, "raman_active": false, "kinetic_energy": "F 73%, Sc 23%", "motion": "stretches Sc–F and Co–F"}, {"frequency_cm-1": 525, "symmetry": "B3g", "relative_intensity": null, "raman_active": true, "kinetic_energy": "F 100%", "motion": "stretches Sc–F and Co–F"}, {"frequency_cm-1": 535, "symmetry": "B2g", "relative_intensity": null, "raman_active": true, "kinetic_energy": "F 100%", "motion": "stretches Co–F"}, {"frequency_cm-1": 553, "symmetry": "Ag", "relative_intensity": null, "raman_active": true, "kinetic_energy": "F 100%", "motion": "stretches Sc–F and Co–F"}]}, "ground_state": {"method": "r²SCAN+U", "program": "dft", "energy_above_hull_meV_per_atom": 19, "magnetic_order": "antiferromagnetic"}, "notes_on_the_results": {"notes": ["The second strongest line, at 465 cm⁻¹, is 90% as strong as the strongest, so a small error could make them change places.", "The Born charges, as means over directions and each element's atoms, are 1.37 for Ag, 2.30 for Co, 3.72 for Sc and −1.25 for F. A line's dipole needn't follow from the mean Born charges, since their principal values run from −1.90 to −0.84 for F.", "The lowest vibration at Γ, at 25i cm⁻¹, is too near zero to tell whether the crystal would distort."]}, "run_times": {"this_property": ["r²SCAN+U finite-difference Γ-point phonons with their ground state (22 atoms, 48 k-points, spin-polarised): 57 min on 16 vCPUs (AMD EPYC).", "r²SCAN+U single point with Berry-phase polarisation, 22 runs (22 atoms, 4×4×4 k-mesh, spin-polarised): 85 s to 6.4 min each on 16 vCPUs, summing to 59 min.", "HSE06 single point (22 atoms, 16 k-points, spin-polarised): 3.0 min on 16 vCPUs (AMD EPYC).", "HSE06 DFPT permittivity and Born charges with their ground state (22 atoms, 16 k-points, spin-polarised): 15 min on 32 vCPUs (Intel Xeon).", "Together these used 40 vCPU-hours."]}}